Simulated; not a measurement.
{"formula": "YC2", "space_group": "C2/m", "property": "plasma frequency and Fermi velocity", "method": {"name": "r²SCAN", "program": "The DFT code and BoltzTraP2 26.3.1", "known_error": "In our tests on 28 metals, its plasma frequencies missed the measured ones by 13% in the median and were mostly too high, most of all in the magnets Fe and FeSn, at 1.7 and 2.6 times the measured."}, "notes": ["BoltzTraP2 interpolated the bands from 5643 irreducible k-points. The sums over the Fermi surface are at 300 K, without spin–orbit coupling. The plasma frequency is Drude's, unscreened. All electrons are taken to have one mean free path λ, which isn't calculated. Correlations that make electrons heavier are left out."], "values": {"plasma_frequency_eV": 3.06, "rms_fermi_velocity_1e5_m_per_s": 7.44, "resistivity_times_mean_free_path_1e-16_ohm_m2": 40.7, "lowest_plasma_frequency_eV": 1.93, "highest_plasma_frequency_eV": 4.54, "resistivity_times_mean_free_path_along_best_axis_1e-16_ohm_m2": 19.9, "resistivity_times_mean_free_path_along_worst_axis_1e-16_ohm_m2": 89.3}, "structure": {"cell": {"a": 5.167, "b": 5.081, "c": 6.133, "beta": 100.17}, "sites": [["Y", "4i", 0.206, 0, 0.2999], ["C", "4i", 0.2867, 0, 0.6914], ["C", "4i", 0.4077, 0, 0.9105]], "relaxed_in": "r²SCAN", "starting_structure": "a calculated one from the Open Quantum Materials Database"}, "ground_state": {"method": "r²SCAN", "program": "dft", "energy_above_hull_meV_per_atom": 33, "magnetic_order": "none"}, "notes_on_the_results": {"notes": ["The plasma frequency is 4.54 eV at 14° from the normal to the ab plane, 1.94 along b and 1.93 at 14° from a, with a root mean square of 3.06. On their own k-mesh, these sums have 0.086 states per eV and atom at the Fermi level.", "The resistivity times λ is 19.9 × 10⁻¹⁶ Ω m² at 15° from the normal to the ab plane, 80.9 along b and 89.3 at 15° from a, with a harmonic mean of 40.7."]}, "run_times": {"this_property": ["r²SCAN single point with band energies (6 atoms, 605 k-points, bands at 275 k-points): 13 s on 4 vCPUs (AMD EPYC).", "r²SCAN single point with band energies, 7 runs (6 atoms, 605 k-points): from 7 s (bands at 695 k-points) to 19 s (bands at 2,821 k-points) on 16 vCPUs (AMD EPYC), summing to 79 s.", "BoltzTraP2, band interpolation and Boltzmann transport, 3 runs (6 atoms, 3 bands): from 9 s (275 irreducible k-points) to 15 s (1,938 irreducible k-points) on 4 vCPUs (AMD EPYC), summing to 33 s.", "BoltzTraP2, band interpolation and Boltzmann transport (6 atoms, 3 bands, 5,643 irreducible k-points): 90 s on 32 vCPUs (Intel Xeon).", "Together these used 72 vCPU-minutes."]}}